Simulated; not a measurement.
{"property": "XPS core-level shifts at a defect", "host": "diamond", "formula": "C", "space_group": "Fd-3m", "defect": "Ge on a site of C next to an interstitial C", "symbol": "Ge_C–C_i(-2)", "charge": -2, "series": ["Core-level shifts of Ge in diamond", "Core-level shifts of the host's atoms around a guest on a site of C next to an interstitial C in diamond"], "method": "Every value is calculated by DFT, and not measured, in the plane-wave PAW program VASP 6.6.1. The cell has 216 sites, on a lattice from r²SCAN in our DFT code, with one mean-value k-point, a cutoff of 410 eV, a finer grid for the density than usual and the PAW files C and Ge_d_GW. The start is the lowest state of this charge in an earlier search of many sites, shapes and spins, in r²SCAN and HSE06, and in further HSE06 relaxations that bettered it. Its relaxation is in the meta-GGA r²SCAN, as a closed shell. That state's bonds, charges and core levels are used to choose at most three atoms, within 5.5 Å of the defect. On that structure, r²SCAN, the screened hybrid HSE06 and the GGA PBEsol give each one's binding energy as the difference of two total energies (ΔSCF), without and with a whole core hole. Its electron leaves the cell, the valence electrons relax, and the atoms and the other core electrons are held. The hole has no spin, and there is no spin–orbit coupling. Such an energy holds a constant of the PAW file, so only its shift is given, from a reference in the same supercell. Our own code aligns each cell with the perfect one by its far atoms' core levels, and takes out the potential of a charged defect's images, as Kumagai and Oba's point charges (Phys. Rev. B 89, 195205) in the crystal's calculated static permittivity. The warm-ups start from neutral atoms' density, which in a charged cell draws a harmless warning from VASP's mixer (BRMIX).", "definitions": "A positive shift is to a higher binding energy. It's that between two peaks of one sample, with one Fermi level, in the limit of few defects. A defect that moves the Fermi level also moves all the peaks together, which isn't counted. A charged defect's own potential is counted, with no screening by free carriers or by a nearby defect of the other sign. The initial-state part is from the Kohn–Sham core level in the ground state, and the screening part is the rest, which is negative where the electrons screen the hole better than at the reference. The final state is the one that an SCF with a closed shell reached, and there are no satellites, widths or intensities. Few atoms lie beside a dilute defect, so a shift doesn't show that its peak could be seen. A small v is a vacancy.", "lab_check": "This method missed its lab check, whose mark was a mean miss of 25%. On 36 shifts of a host's atom with one or two known bonds changed, r²SCAN's mean miss was 0.63 eV, or 56% of the measured shifts' mean size (59% in HSE06 and 52% in PBEsol). Of the 34 that were measured at 0.3 eV or more, it gave 33 the right sign and 1 almost no shift, but it gave the smaller shift of Si–H in silicon the wrong sign. All are lines of O, C, Si, Ge or As, so no metal's line was checked, and none was measured at a lone defect in a bulk crystal. They are of the same bond at a surface, at an interface or in a film, where its strain, screening and charge differ. Our shift was too large in 13 of the 14 where our defect was charged (mostly O–H), and too small in 15 of the 22 where it was neutral. On 6 shifts between two forms of a guest, mostly in heavily doped or implanted samples, r²SCAN's mean miss was 2.55 eV (89%), with every sign right. Most of that miss is from two shifts in SiO₂ between forms of opposite charge, which it made about 2.5 times too large.", "known_error": "In our tests in r²SCAN, a cell about twice as large moved 35 shifts at 16 charged defects by a mean 0.02 eV (1.5% of their mean size) and at most 0.08, and 12 shifts at 6 neutral ones by a mean 0.04 eV (6%) and at most 0.15, at a deep defect in silicon. A cutoff of 600 eV with harder PAW files for the light elements moved 20 shifts by a mean 0.01 eV (0.7%). Like atoms' core levels in the perfect cells differ by up to 0.04 eV, and mostly by under 0.01, so a shift of under 0.1 eV means little. Searching 61 defects again, with three times the random moves, found a lower state at 7 of their 183 stable charges (4%).", "notes": ["With one k-point, atoms that should be alike beside a deep defect in silicon can differ in their places and shifts, and the most shifted of them is the one given. This host has shown the same error."], "lines": [{"line": "Ge 2p", "atom": "Ge3", "which": "the defect's own Ge", "neighbours_in_r²SCAN": "8 C at 1.90 to 2.46 Å", "against": "the line of Ge_C(0) in the same crystal", "shift_eV": {"r²SCAN": -3.08, "HSE06": -3.07, "PBEsol": -3.07}, "agreement_between_methods": "The three methods agree on the sign. They span 0.01 eV, or 0% of their mean size.", "parts_in_r²SCAN_eV": {"initial_state": -3.13, "screening": 0.05}, "alignment_and_images_included_in_r²SCAN_eV": -1.18, "reference_sites_in_r²SCAN": [{"neighbours": "4 C at 1.77 Å"}]}, {"line": "C 1s", "atom": "C1", "which": "part of the defect itself, on no site of C's own or sharing one", "neighbours_in_r²SCAN": "3 C at 1.29 to 1.37 Å", "against": "the line of C in the perfect crystal", "shift_eV": {"r²SCAN": -4.69, "HSE06": -4.8, "PBEsol": -4.61}, "agreement_between_methods": "The three methods agree on the sign. They span 0.19 eV, or 4% of their mean size.", "parts_in_r²SCAN_eV": {"initial_state": -4.54, "screening": -0.15}, "alignment_and_images_included_in_r²SCAN_eV": -1.13, "reference_sites_in_r²SCAN": [{"neighbours": "4 C at 1.54 Å"}]}], "structure_in_r²SCAN": {"shape": "One Ge lies 0.40 Å from a 4-fold site of C, with 8 C at 1.90 to 2.46 Å. One C lies 0.88 Å from a 4-fold site of C, with 3 C at 1.29 to 1.37 Å. One C lies 0.88 Å from a 4-fold site of C, with 3 C at 1.29 to 1.37 Å. A 4-fold site of C is empty, 1.14 Å from the Ge, 1.47 Å from the C and 1.47 Å from the C. Of the host's other atoms, these have drawn apart: C–C from 1.54 to 2.38 Å and C–C from 1.54 to 2.38 Å.", "largest_force_eV_per_Å": 0.02, "triplet_above_the_closed_shell_at_this_structure_and_k_point_eV": 2.77, "nearest_and_most_shifted_atoms": {"columns": "atom, x, y and z (Å from the defect's middle), and initial-state shift (eV; C 1s and Ge 2p) from its own site in the perfect crystal, or for one of the defect's own atoms from its reference", "rows": ["C1 0.098 -0.764 0.814 -4.54", "C2 -0.814 -0.763 -0.098 -4.54", "Ge3 0.691 1.088 -0.690 -3.13", "C4 -0.628 -0.213 -1.297 -4.43", "C5 1.297 -0.213 0.628 -4.43", "C6 -0.206 -1.534 1.910 -2.40", "C7 -1.910 -1.534 0.206 -2.40", "C8 -0.889 1.439 0.889 -3.70", "C9 1.904 2.322 0.082 -3.30", "C10 -0.082 2.322 -1.904 -3.30", "C11 1.937 0.339 -1.937 -3.49", "C12 -1.033 -2.449 1.033 -1.63", "C13 1.953 -1.322 -0.110 -1.80", "C14 0.110 -1.323 -1.953 -1.80", "C15 -2.716 -0.481 0.947 -1.40", "C16 -0.947 -0.481 2.716 -1.40"]}, "references": {"Ge_C(0)": "One Ge lies on a 4-fold site of C, with 4 C at 1.77 Å."}, "primitive_cell_Å": ["0.0000 1.7799 -1.7799", "-1.7799 -1.7799 0.0000", "0.0000 1.7799 1.7799"], "supercell_matrix": [[-3, 0, 3], [-3, 0, -3], [-3, -6, -3]], "nearest_image_Å": 10.7}, "run_times": ["r²SCAN relaxation in VASP, with core levels and a triplet's single point, 2 runs (216 to 217 atoms): 306 to 363 s each on 16 vCPUs (AMD EPYC, Intel Xeon).", "r²SCAN relaxation of the perfect cell in VASP, with core levels (216 atoms): 132 s on 16 vCPUs (AMD EPYC).", "r²SCAN single point in VASP, and its Bader charges in critic2 (216 atoms): 308 s on 16 vCPUs (AMD EPYC).", "r²SCAN single points without a core hole and with each, in VASP, from a semilocal warm-up, 3 runs (216 to 217 atoms): 161 to 249 s each on 16 vCPUs (AMD EPYC, Intel Xeon).", "HSE06 single point without a core hole, in VASP, from a semilocal warm-up, 3 runs (216 to 217 atoms): 285 to 361 s each on 16 vCPUs (AMD EPYC, Intel Xeon).", "HSE06 single point with a core hole, in VASP, from a semilocal warm-up, 4 runs (216 to 217 atoms): 284 to 498 s each on 16 vCPUs (AMD EPYC, Intel Xeon).", "PBEsol single points without a core hole and with each, in VASP, from a semilocal warm-up, 3 runs (216 to 217 atoms): 110 to 221 s each on 16 vCPUs (AMD EPYC).", "PBEsol single point without a core hole, in VASP, from a semilocal warm-up (216 atoms): 38 s on 16 vCPUs (Intel Xeon)."]}